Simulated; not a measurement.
{"formula": "Gd2MgCoO6", "space_group": "R-3", "property": "effective masses", "method": {"name": "r²SCAN+U without spin–orbit coupling or phonons, as the bare bands' conductivity masses, averaged over each edge's carriers at 300 K", "program": "The DFT code and BoltzTraP2 26.3.1"}, "notes": ["A carrier's mass is the harmonic mean over directions.", "The distance to the next band is the least at one k-point, among the states within 0.1 eV of the edge.", "Spin–orbit coupling on its heavy atoms can change the masses markedly.", "The moments are held in their order, which a real crystal may have lost at 300 K. Another order, even of nearly the same energy, can halve or double a heavy mass.", "Values are capped at 50 mₑ. A heavier mass is only rough, and the interpolation's noise can make it far too light.", "These masses can depend strongly on the U, and with the same U two codes differed by a quarter in one of our tests. Real carriers in such a crystal may hop as small polarons, which are left out.", "The remaining notes are on the crystal's structure and ground state.", "In our tests on oxides, the gap in r²SCAN with a U missed measured ones by 0.5 eV on average, and was about as often too wide as too narrow.", "r²SCAN+U can choose the wrong magnetic order, or give one to a crystal that really has none."], "caution": "Some of these results are doubtful; see the notes after them.", "values": {"electron_mass_mₑ": 15, "electron_masses_by_direction_mₑ": {"in the ab plane": 11, "along c": "over 50"}, "electron_density_of_states_mass_mₑ": 9.5, "effective_density_of_conduction_states_at_300_K_per_cm3": 7.4e+20, "distance_to_the_next_conduction_band_of_its_spin_eV": 0.42, "hole_mass_mₑ": 1.6, "hole_masses_by_direction_mₑ": {"in the ab plane": 4.4, "along c": 0.71}, "hole_density_of_states_mass_mₑ": 2.1, "effective_density_of_valence_states_at_300_K_per_cm3": 7.8e+19, "distance_to_the_next_valence_band_of_its_spin_eV": 0.21}, "structure": {"cell": {"a": 5.427, "c": 12.736}, "sites": [["Gd", "6c", 0, 0, 0.2543], ["Mg", "3a", 0, 0, 0], ["Co", "3b", 0, 0, 0.5], ["O", "18f", 0.0183, 0.4289, 0.2492]], "relaxed_in": "r²SCAN+U (U = 2.3 eV on Co)", "starting_structure": "a calculated one from the Alexandria database"}, "ground_state": {"method": "r²SCAN+U", "program": "dft", "energy_above_hull_meV_per_atom": 29, "magnetic_order": "antiferromagnetic"}, "notes_on_the_results": {"notes": ["Electrons: 11.0 mₑ in the ab plane and 70 along c, with a harmonic mean of 15.2. Their density-of-states mass, with all bands and valleys, is 9.51 mₑ. At the edge's own wavevector, the next band of its spin lies 0.67 eV higher. Among the states within 0.1 eV of the edge, that vertical distance falls to about 0.42 eV.", "The magnetic cell is twice as large as the crystal's primitive cell. That folds the bands, so the next band can be the same one, brought from another wavevector."], "on_the_method": {"known_error": "We have no test on magnets or on bands as narrow as its electrons', whose masses depend strongly on the functional and the U, and whose real carriers often hop as small polarons."}}, "run_times": {"this_property": ["r²SCAN+U single point with band energies, 5 runs (20 atoms, 242 k-points, spin-polarised): from 22 s (bands at 46 k-points) to 4.2 min (bands at 320 k-points) on 16 vCPUs (Intel Xeon), summing to 8.0 min.", "BoltzTraP2, band interpolation and Boltzmann transport (20 atoms, 14 bands, 404 irreducible k-points): 9 s on 4 vCPUs (Intel Xeon).", "Together these used 2.1 vCPU-hours."]}}